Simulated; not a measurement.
{"formula": "Bi2SeSI2", "space_group": "Pm", "property": "orbital make-up of the electronic states", "method": {"name": "r²SCAN+rVV10, with Löwdin's projections of the states", "program": "our DFT code", "known_error": "In our tests on 61 crystals, our DFT code and VASP agreed within 0.05 eV on a centre and 1 point on a share nine times in ten, but another choice of orbitals often changes a share by 10 to 60% of itself, and typically moves a centre by 0.1 eV, or by 0.3 for an early metal's d and 0.7 for a metal's p."}, "notes": ["Our DFT code projects the states on free atoms' orbitals, made orthogonal by Löwdin's method, and our own script averages over energy, so counts and shares are approximate.", "A shell's centre is the mean energy of the middle 80% of its filled states, over all its element's atoms, and its marks are the means around their 10% and 90% points. Its count includes its share of the bonds, so a formally empty shell has one too.", "Energies are from the valence-band top, and states are counted down to −17 eV. A shell may have gaps between its marks, so its centre is a mean and needn't be a level. Weight in a distant band can pull a mark far out, and the centre too.", "The shares of the highest filled and the lowest empty state are means over any states that are degenerate with them. Those within 0.3 eV can differ, since a flatter band nearby can outweigh that state.", "The rest of the states lies in shells that aren't named, such as most elements' outer s, or in no orbital, as between the atoms.", "These states are calculated without spin–orbit coupling, which would split Bi 6p, I 5p and Se 4p.", "The remaining notes are on the crystal's structure and ground state.", "Without spin–orbit coupling, the gap in r²SCAN+rVV10 of a compound of Pb, Bi or Po can be far wider than the real one, as it is in PbTe and Bi₂Te₃.", "With spin–orbit coupling a gap in r²SCAN+rVV10 is usually too narrow, so it needn't be nearer the real one than the gap without."], "structure": {"cell": {"a": 6.788, "b": 4.186, "c": 7.468, "beta": 92.93}, "sites": [["Bi", "1a", 0, 0, 0], ["Bi", "1b", 0.0352, 0.5, 0.4392], ["Se", "1a", 0.2659, 0, 0.2984], ["S", "1b", 0.7983, 0.5, 0.1418], ["I", "1a", 0.7343, 0, 0.6118], ["I", "1b", 0.2989, 0.5, 0.8273]], "relaxed_in": "r²SCAN+rVV10", "starting_structure": "a calculated one from the Open Quantum Materials Database"}, "values": {"filled_shells": {"Bi 6s": {"electrons_per_atom": 2.0, "centre_eV": -9.97, "lower_mark_eV": -13.3, "upper_mark_eV": -3.6}, "Bi 6p": {"electrons_per_atom": 2.3, "centre_eV": null, "lower_mark_eV": null, "upper_mark_eV": -1.7}, "Se 4p": {"electrons_per_atom": 4.5, "centre_eV": -1.79, "lower_mark_eV": -4.5, "upper_mark_eV": -0.4}, "S 3p": {"electrons_per_atom": 4.6, "centre_eV": -2.04, "lower_mark_eV": -4.7, "upper_mark_eV": -0.6}, "I 5p": {"electrons_per_atom": 5.3, "centre_eV": -1.72, "lower_mark_eV": -3.5, "upper_mark_eV": -0.6}}, "shares_within_0.3_eV_of_the_valence_band_top_percent": {"Se 4p": 36, "I 5p": 33, "S 3p": 17, "Bi 6s": 10, "Bi 6p": 2, "the rest": 1}, "shares_within_0.3_eV_of_the_conduction_band_bottom_percent": {"Bi 6p": 70, "I 5p": 10, "Se 4p": 2, "S 3p": 1, "the rest": 16}, "shares_of_the_highest_filled_state_percent": {"Se 4p": 41, "S 3p": 27, "I 5p": 19, "Bi 6s": 12, "the rest": 1}, "shares_of_the_lowest_empty_state_percent": {"Bi 6p": 74, "I 5p": 6, "Se 4p": 1, "the rest": 19}}, "ground_state": {"method": "r²SCAN+rVV10", "program": "our DFT code", "energy_above_hull_meV_per_atom": 22, "magnetic_order": "none"}, "notes_on_the_results": {"notes": ["Part of Bi 6p lies far down, among the s bands, which pull its lower mark down to −10.6 eV, and can pull its centre too, which comes out at −3.66 eV, so neither is given as a value."]}, "run_times": {"this_property": ["Our DFT code, r²SCAN+rVV10 single point with density of states (6 atoms, 96 k-points, 832-point k-mesh for the density of states): 46 s on 16 vCPUs (Intel Xeon)."]}}